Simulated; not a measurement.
{"formula": "HgSe", "space_group": "F-43m", "property": "the elastic constants, and the bulk, shear and Young's moduli", "method": {"name": "small strains, starting from the crystal as relaxed in vdW-DF-cx", "program": "VASP 6.6.1", "run_in": "vdW-DF-cx", "as_run": ["VASP strained the relaxed crystal, in vdW-DF-cx."], "in_general": "The cell is strained slightly along each independent direction, its atoms are relaxed, and the elastic constants are read from the stresses, in the ground state's own method and magnetic order. The moduli are Hill's means for a dense polycrystal at 0 K. They say how a perfect crystal gives at first, and nothing of when it yields or breaks. Our DFT code, VASP or ABINIT gives the forces and stresses, and our own scripts fit the constants to them. Outside our DFT code they also relax the atoms, and they correct VASP's stress for its cutoff."}, "notes": ["VASP strained the relaxed crystal, in vdW-DF-cx."], "caution": "Some of these results are doubtful; see the notes after them.", "values": {"bulk_modulus_in_GPa": 49, "shear_modulus_in_GPa": 12, "Young's_modulus_in_GPa": 33}, "structure": {"cell": {"a": 6.165}, "sites": [["Hg", "4a", 0, 0, 0], ["Se", "4c", 0.25, 0.25, 0.25]], "relaxed_in": "vdW-DF-cx", "starting_structure": "a measured one from the Crystallography Open Database"}, "notes_on_the_results": {"notes": ["Elastic constants in GPa (atoms relaxed under strains of about 2%): C₁₁ = 57.2, C₁₂ = 45.3, C₄₄ = 19.0.", "A polycrystal, by Hill's mean: bulk modulus 49.3 GPa, shear modulus 12.0 GPa, Young's modulus 33.3 GPa, Poisson's ratio 0.39. The crystal is so anisotropic that the mean is only a rough guide, since Reuss's and Voigt's bounds put the shear modulus between 10.2 and 13.8 GPa."]}, "run_times": {"this_calculation": ["The learned potential PET-OMat, finite-difference Hessian to precondition DFT's relaxation, 2 runs (2 atoms): 6 to 7 s each on 4 vCPUs (AMD EPYC).", "VASP, vdW-DF-cx relaxation in a fixed cell for the elastic constants, 2 runs (2 atoms, 19×19×19 k-mesh, 3 steps): 5.7 to 5.8 min each on 16 vCPUs (AMD EPYC).", "Together these used 3.1 vCPU-hours."]}}